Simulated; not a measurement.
{"formula": "MnGaNbO6", "space_group": "P4_2nm", "property": "refractive index and optical absorption", "method": {"name": "r²SCAN+U by independent particles, moved to HSE06's gap, without excitons, local fields, phonons or spin–orbit coupling", "program": "dft", "known_error": "We have no test on magnets, and in our tests on 54 other crystals with direct gaps over 1.2 eV, it missed the refractive index measured below the gap by 3% on average."}, "notes": ["In a magnet one shift for all transitions is crude, and those within an ion's own shell, which colour many such crystals, are missing.", "The onsets share the error of HSE06's gap. In our tests on 44 magnetic insulators of 3d metals, HSE06 missed the measured gap, mostly an edge of absorption, by 0.7 eV on average, and was usually too wide.", "The remaining notes are on the crystal's structure and ground state.", "In our tests on oxides, the gap in r²SCAN with a U missed measured ones by 0.5 eV on average, and was about as often too wide as too narrow.", "r²SCAN+U can choose the wrong magnetic order, or give one to a crystal that really has none."], "values": {"refractive_index_at_long_wavelengths": 2.41, "electronic_permittivity": 5.79, "refractive_index_at_589_nm": 2.54, "refractive_index_at_589_nm_by_polarisation": {"across c": 2.49, "along c": 2.63}, "birefringence_at_long_wavelengths": 0.137, "birefringence_at_589_nm": 0.14, "abbe_number": null, "onset_of_direct_absorption_at_1_per_μm_eV": 3.28, "onset_above_band_gap_eV": 0.86, "onset_of_direct_absorption_at_10_per_μm_eV": 3.71, "direct_absorption_at_589_nm_per_μm": 0, "efficiency_of_an_ideal_solar_cell_0.5_μm_thick_by_direct_absorption_percent": 2.9}, "structure": {"cell": {"a": 4.569, "c": 8.895}, "sites": [["Mn", "2a", 0, 0, 0], ["Ga", "2a", 0, 0, 0.3318], ["Nb", "2a", 0, 0, 0.665], ["O", "4c", 0.1907, 0.1907, 0.1615], ["O", "4c", 0.1932, 0.1932, 0.8375], ["O", "4c", 0.2046, 0.2046, 0.5011]], "relaxed_in": "r²SCAN+U (U = 1.7 eV on Mn)", "starting_structure": "a calculated one from the Alexandria database"}, "ground_state": {"method": "r²SCAN+U", "program": "dft", "energy_above_hull_meV_per_atom": 33, "magnetic_order": "antiferromagnetic"}, "notes_on_the_results": {"notes": ["Every transition is moved up by 1.07 eV, which makes the least direct gap 2.41 eV, as in HSE06. That is also its band gap.", "The transition across r²SCAN+U's least direct gap is forbidden or nearly so: its Kane energy 2|p|²/m is under 0.01 eV. The first transition at that point whose mean Kane energy is 1 eV or more lies 1.84 eV higher.", "Direct absorption that is under 1 per μm, but can still matter in a thick piece, begins at the least direct gap of 2.41 eV.", "Some polarisation reaches 1 per μm at 3.16 eV, and at 3.48 eV all of them do, a spread of 0.32 eV. By axis, it is first reached at 3.16 eV across c and 3.48 eV along c. In between, the strongest absorption falls back to 1.3 per μm, at 3.24 eV.", "Up to 9 eV, the mean ε₂, smoothed by 0.1 eV, has peaks of 8.0 at 5.1 eV and 9.8 at 6.1 eV.", "The mean index rises by 0.1122 from 656 to 486 nm, for an Abbe number of 13.7, which doesn't count, since the crystal absorbs at or near those wavelengths.", "Sunlight (AM1.5G) offers 7.3 mA/cm² above the band gap of 2.41 eV, of which a film 500 nm thick on a mirror, with no reflection at its front, absorbs 1.5. With only the radiative loss of a perfect absorber with that gap, a film's efficiency would be 2.9%."]}, "run_times": {"this_property": ["HSE06 single point with band energies (36 atoms, 32 k-points, bands at 1 k-point, spin-polarised): 53 s on 32 vCPUs (AMD EPYC).", "r²SCAN+U single point with independent-particle optics (36 atoms, 128 k-points, 283 bands, k·p interpolation between the k-points, spin-polarised): 2.3 min on 16 vCPUs (AMD EPYC).", "r²SCAN+U single point with independent-particle optics (36 atoms, 128 k-points, 1 k-point for the optics, 84 empty bands, spin-polarised): 65 s on 16 vCPUs (Intel Xeon).", "Together these used 83 vCPU-minutes."]}}